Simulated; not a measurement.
{"formula": "Rb4Ge(P2Se6)2", "space_group": "Pca2_1", "property": "relaxed structure and ground state", "method": {"name": "r²SCAN+rVV10", "program": "dft", "in_general": "The crystal is relaxed with density functional theory in a plane-wave PAW code, using r²SCAN+rVV10, with spin. That is r²SCAN, a meta-GGA functional, with the nonlocal rVV10 term for dispersion forces. DFT starts from a learned potential's guess (PET-MAD or PET-OMat) where that lies near the starting structure, and from the starting structure too where the guess goes far. A few collinear magnetic orders are tried wherever a moment survives, and the relaxation keeps the starting symmetry unless such an order lowers it. All this is at 0 K, for perfectly ordered crystals, without zero-point energy, spin–orbit coupling or a Hubbard U."}, "structure": {"cell": {"a": 14.108, "b": 7.304, "c": 24.288}, "sites": [["Rb", "4a", 0.0272, 0.2055, 0], ["Rb", "4a", 0.1218, 0.3158, 0.4004], ["Rb", "4a", 0.1632, 0.6947, 0.1292], ["Rb", "4a", 0.1789, 0.6843, 0.7735], ["Ge", "4a", 0.0829, 0.1524, 0.6938], ["P", "4a", 0.0486, 0.7529, 0.3063], ["P", "4a", 0.0981, 0.1924, 0.8422], ["P", "4a", 0.1094, 0.3597, 0.5617], ["P", "4a", 0.2139, 0.1284, 0.5757], ["Se", "4a", 0.0153, 0.7312, 0.0193], ["Se", "4a", 0.0547, 0.9685, 0.237], ["Se", "4a", 0.0598, 0.4866, 0.2687], ["Se", "4a", 0.0701, 0.4455, 0.6505], ["Se", "4a", 0.0951, 0.9327, 0.8819], ["Se", "4a", 0.1164, 0.9285, 0.6259], ["Se", "4a", 0.1347, 0.4289, 0.8898], ["Se", "4a", 0.1489, 0.8207, 0.3684], ["Se", "4a", 0.1721, 0.2138, 0.1284], ["Se", "4a", 0.1872, 0.5803, 0.5251], ["Se", "4a", 0.1975, 0.1891, 0.7648], ["Se", "4a", 0.246, 0.0159, 0.4974]], "relaxed_in": "r²SCAN+rVV10", "starting_structure": "a measured one from the Crystallography Open Database", "before_relaxation": {"space_group": "Pca2_1", "cell": {"a": 14.188, "b": 7.357, "c": 24.291}, "sites": [["Rb", "4a", 0.0294, 0.2111, 0], ["Rb", "4a", 0.1237, 0.3074, 0.3995], ["Rb", "4a", 0.1662, 0.6952, 0.1264], ["Rb", "4a", 0.1766, 0.6883, 0.7736], ["Ge", "4a", 0.08, 0.1574, 0.6939], ["P", "4a", 0.0488, 0.7488, 0.3057], ["P", "4a", 0.096, 0.1982, 0.841], ["P", "4a", 0.108, 0.3542, 0.5614], ["P", "4a", 0.2109, 0.1284, 0.5774], ["Se", "4a", 0.0144, 0.7388, 0.0187], ["Se", "4a", 0.0558, 0.9624, 0.2372], ["Se", "4a", 0.0603, 0.4869, 0.2678], ["Se", "4a", 0.0669, 0.4436, 0.649], ["Se", "4a", 0.0948, 0.941, 0.881], ["Se", "4a", 0.1139, 0.9334, 0.6271], ["Se", "4a", 0.1322, 0.4314, 0.8887], ["Se", "4a", 0.1488, 0.8162, 0.3677], ["Se", "4a", 0.1784, 0.2152, 0.1311], ["Se", "4a", 0.1843, 0.5721, 0.5247], ["Se", "4a", 0.1934, 0.1947, 0.7644], ["Se", "4a", 0.2451, 0.0124, 0.5003]]}}, "values": {"volume_Å3_per_atom": 29.8, "density_g_per_cm3": 3.94, "formation_energy_eV_per_atom": -0.659, "cohesive_energy_eV_per_atom": 3.23, "band_gap_eV": 1.68, "least_direct_gap_eV": 1.68, "magnetic_order": "none"}, "measured": ["The calculation began from the structure of COD 4119042 (Morris et al., Journal of the American Chemical Society, 2012, doi:10.1021/ja309386e)."], "notes_on_the_results": {"notes": ["Relaxed Rb₄Ge(P₂Se₆)₂: space group Pca2_1, 84 atoms in the primitive cell, 29.80 Å³ per atom, 3.94 g/cm³", "Neighbours: Rb1 and Rb2 have 10 Se at 3.46 to 4.27 Å [more Se from 4.66 Å]. Rb3 and Rb4 have 10 Se at 3.40 to 4.25 Å, 1 Ge at 3.97 to 4.16 Å and 1 Rb at 4.15 Å [more Se from 4.38 Å]. Ge has 4 Se (1 at 2.37, 2 at 2.38 and 1 at 2.39 Å) [GeSe₄ tetrahedron, angles 102 to 118°]. P1, P2, P3 and P4 have 3 Se at 2.12 to 2.35 Å and 1 P at 2.27 to 2.28 Å. Se1 and Se8 have 1 P at 2.13 to 2.14 Å and 4 Rb at 3.40 to 4.05 Å. Se2 has 1 P at 2.31 Å, 1 Ge at 2.38 Å (P–Se–Ge 92°) and 2 Rb at 3.63 and 4.25 Å. Se3 has 1 P at 2.15 Å and 4 Rb at 3.54 to 3.99 Å. Se4 and Se6 have 1 P at 2.31 to 2.35 Å, 1 Ge at 2.37 to 2.39 Å (P–Se–Ge 93 to 99°) and 3 Rb at 3.49 to 4.21 Å. Se5, Se9 and Se10 have 1 P at 2.13 to 2.15 Å and 3 Rb at 3.40 to 3.79 Å. Se7 has 1 P at 2.14 Å and 4 Rb (3 at 3.44 to 3.54 and 1 at 4.08 Å). Se11 has 1 P at 2.34 Å, 1 Ge at 2.38 Å (P–Se–Ge 100°) and 3 Rb (1 at 3.63, 1 at 3.70 and 1 at 4.27 Å). Se12 has 1 P at 2.12 Å and 4 Rb (2 at 3.49 to 3.66 and 2 at 4.17 to 4.18 Å). The shortest Rb–P distance is 3.84 Å.", "DFT ends in this structure both from the starting structure and from a learned potential's guess.", "Formation energy: −0.659 eV per atom, from bcc Rb (space group Im-3m), Ge (space group Fd-3m), black P (space group Cmce; measured enthalpies usually start from red P or else from white P, which lies higher) and trigonal Se (space group P3_121).", "Magnetism: no moments survive from a start with parallel spins.", "Band gap (r²SCAN+rVV10): 1.68 eV, direct, at a point near k = (0, 0.25, 0). The valence bands are as high at Γ, to within 0.01 eV. Here k is in the reciprocal axes of the conventional cell."]}, "run_times": {"this_calculation": ["The learned potential PET-MAD, first guess at the structure, which DFT may not use (84 atoms): 20 s on 4 vCPUs (AMD EPYC).", "r²SCAN+rVV10 single point, 3 runs (84 atoms): from 79 s (16 k-points) to 10 min (6 k-points, spin-polarised) on 16 vCPUs, summing to 13 min.", "r²SCAN+rVV10 relaxation, 2 runs (84 atoms): 97 s (4 k-points, 7 steps) and 6.6 min (6 k-points, 8 steps) on 16 vCPUs.", "r²SCAN+rVV10 single point with band energies, 3 runs (84 atoms, 6 k-points): from 2.6 min (bands at 10 k-points) to 7.5 min (bands at 49 k-points) on 16 vCPUs, summing to 13 min.", "Together these used 9.3 vCPU-hours."]}}